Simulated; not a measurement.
{"series": "A free film of Hf0.5Zr0.5O2 with faces that come from the fluorite cube's {111}, 5 layers of cations thick, at its crystal's own lattice, with 4 × (O added as a peroxide) on each face of the cell", "what_changes": "the phase and its face", "about": "These values are gathered from the members' own records, and the series may have further members that aren't given here. A pair of members is compared in the methods that have both. The methods disagree on it if two put it in opposite orders, each by more than any stated margin, and it's otherwise too close to tell if one is within that margin. Signs are counted likewise. A percentage is null where the mean size is within the margin. Agreement between methods doesn't show that they're right.", "quantities": [{"quantity": "the mean surface energy of its two faces, against free O2 at 0 K, in J/m²", "methods_and_checks": ["Single points, in VASP unless another code is named, on r²SCAN+rVV10 structures that the learned potential PET-MAD searched, at 0 K with static nuclei. One-shot HSE06 is HSE06's energy and levels on r²SCAN+rVV10's orbitals, without self-consistency. It hasn't been checked against measurements. A search with twice the effort, from another seed, found a lower form, by over 0.02 J/m², in 3 of 34 films with an ending or moved ions that keep their phase. The largest gain was 0.09 J/m², or 8% of their mean surface energy. The records give the forms so found, but a film with no such start may have missed as much."], "members": [{"member": "monoclinic (P2₁/c), (-111)", "r²SCAN+rVV10": 2.252, "r²SCAN": 2.187, "PBEsol": 1.857, "LDA": 1.616, "one-shot HSE06": 2.276}, {"member": "monoclinic (P2₁/c), (111)", "r²SCAN+rVV10": 2.128, "r²SCAN": 2.043, "PBEsol": 1.746, "LDA": 1.538, "one-shot HSE06": 2.126}, {"member": "polar orthorhombic (Pca2₁), (111)", "note": "Its faces have over 11 μC/cm² of uncancelled charge."}, {"member": "tetragonal (P4₂/nmc), (101)", "note": "A film that we count as having left this phase is 0.08 J/m² lower in r²SCAN+rVV10. The bare film that its change counts from is only metastable, 0.03 J/m² over one that has left the phase, in r²SCAN+rVV10.", "r²SCAN+rVV10": 2.151, "r²SCAN": 2.047, "PBEsol": 1.764, "LDA": 1.572, "one-shot HSE06": 2.131}], "agreement": {"margin": 0.02, "all methods": {"on_each_member's_sign": {"agree": 3, "disagree": 0}, "on_each_pair's_order": {"agree": 2, "disagree": 0, "too_close_to_tell": 1}}, "r²SCAN against r²SCAN+rVV10": {"on_each_member's_sign": {"agree": 3, "disagree": 0}, "on_each_pair's_order": {"agree": 2, "disagree": 0, "too_close_to_tell": 1}, "mean_difference": -0.0847, "mean_absolute_difference_as_percent_of_the_mean_size": 3.9, "mean_absolute_difference_in_changes_between_members_as_percent_of_their_mean_size": 31.5}, "PBEsol against r²SCAN+rVV10": {"on_each_member's_sign": {"agree": 3, "disagree": 0}, "on_each_pair's_order": {"agree": 2, "disagree": 0, "too_close_to_tell": 1}, "mean_difference": -0.388, "mean_absolute_difference_as_percent_of_the_mean_size": 17.8, "mean_absolute_difference_in_changes_between_members_as_percent_of_their_mean_size": 10.5}, "LDA against r²SCAN+rVV10": {"on_each_member's_sign": {"agree": 3, "disagree": 0}, "on_each_pair's_order": {"agree": 3, "disagree": 0}, "mean_difference": -0.602, "mean_absolute_difference_as_percent_of_the_mean_size": 27.6, "mean_absolute_difference_in_changes_between_members_as_percent_of_their_mean_size": 46.0}, "one-shot HSE06 against r²SCAN+rVV10": {"on_each_member's_sign": {"agree": 3, "disagree": 0}, "on_each_pair's_order": {"agree": 2, "disagree": 0, "too_close_to_tell": 1}, "mean_difference": 0.000667, "mean_absolute_difference_as_percent_of_the_mean_size": 0.7, "mean_absolute_difference_in_changes_between_members_as_percent_of_their_mean_size": 35.5}}}, {"quantity": "the film's energy over the compound's usual crystal, against free O2 at 0 K, in meV per cation", "methods_and_checks": ["Single points, in VASP unless another code is named, on r²SCAN+rVV10 structures that the learned potential PET-MAD searched, at 0 K with static nuclei. One-shot HSE06 is HSE06's energy and levels on r²SCAN+rVV10's orbitals, without self-consistency. It hasn't been checked against measurements. A search with twice the effort, from another seed, found a lower form, by over 0.02 J/m², in 3 of 34 films with an ending or moved ions that keep their phase. The largest gain was 0.09 J/m², or 8% of their mean surface energy. The records give the forms so found, but a film with no such start may have missed as much."], "members": [{"member": "monoclinic (P2₁/c), (-111)", "r²SCAN+rVV10": 617.9, "r²SCAN": 600.2, "PBEsol": 509.6, "LDA": 443.3, "one-shot HSE06": 624.7}, {"member": "monoclinic (P2₁/c), (111)", "r²SCAN+rVV10": 650.6, "r²SCAN": 624.6, "PBEsol": 533.8, "LDA": 470.3, "one-shot HSE06": 650.2}, {"member": "polar orthorhombic (Pca2₁), (111)", "note": "Its faces have over 11 μC/cm² of uncancelled charge.", "r²SCAN+rVV10": 685.2, "r²SCAN": 672.1, "PBEsol": 580.4, "LDA": 506.4, "one-shot HSE06": 707.1}, {"member": "tetragonal (P4₂/nmc), (101)", "note": "A film that we count as having left this phase is 0.08 J/m² lower in r²SCAN+rVV10. The bare film that its change counts from is only metastable, 0.03 J/m² over one that has left the phase, in r²SCAN+rVV10.", "r²SCAN+rVV10": 700.2, "r²SCAN": 690.1, "PBEsol": 603.1, "LDA": 527.0, "one-shot HSE06": 725.4}], "agreement": {"margin": 3.0, "all methods": {"on_each_member's_sign": {"agree": 4, "disagree": 0}, "on_each_pair's_order": {"agree": 6, "disagree": 0}}, "r²SCAN against r²SCAN+rVV10": {"on_each_member's_sign": {"agree": 4, "disagree": 0}, "on_each_pair's_order": {"agree": 6, "disagree": 0}, "mean_difference": -16.7, "mean_absolute_difference_as_percent_of_the_mean_size": 2.5, "mean_absolute_difference_in_changes_between_members_as_percent_of_their_mean_size": 18.6}, "PBEsol against r²SCAN+rVV10": {"on_each_member's_sign": {"agree": 4, "disagree": 0}, "on_each_pair's_order": {"agree": 6, "disagree": 0}, "mean_difference": -107.0, "mean_absolute_difference_as_percent_of_the_mean_size": 16.1, "mean_absolute_difference_in_changes_between_members_as_percent_of_their_mean_size": 22.2}, "LDA against r²SCAN+rVV10": {"on_each_member's_sign": {"agree": 4, "disagree": 0}, "on_each_pair's_order": {"agree": 6, "disagree": 0}, "mean_difference": -177.0, "mean_absolute_difference_as_percent_of_the_mean_size": 26.6, "mean_absolute_difference_in_changes_between_members_as_percent_of_their_mean_size": 9.1}, "one-shot HSE06 against r²SCAN+rVV10": {"on_each_member's_sign": {"agree": 4, "disagree": 0}, "on_each_pair's_order": {"agree": 6, "disagree": 0}, "mean_difference": 13.4, "mean_absolute_difference_as_percent_of_the_mean_size": 2.0, "mean_absolute_difference_in_changes_between_members_as_percent_of_their_mean_size": 32.6}}}, {"quantity": "the film's gap, in eV", "methods_and_checks": ["Single points, in VASP unless another code is named, on r²SCAN+rVV10 structures that the learned potential PET-MAD searched, at 0 K with static nuclei. One-shot HSE06 is HSE06's energy and levels on r²SCAN+rVV10's orbitals, without self-consistency. The crystals' ionisation energies in HSE06, one-shot or self-consistent, against 9 from photoemission on oxides and GaN: 7% off on average (our mark is 10%), and 3 are too large in size; the changes between them are 71% off (mark 50%), and 24 of 27 go the right way. This missed our marks. A search with twice the effort, from another seed, found a lower form, by over 0.02 J/m², in 3 of 34 films with an ending or moved ions that keep their phase. The largest gain was 0.09 J/m², or 8% of their mean surface energy. The records give the forms so found, but a film with no such start may have missed as much. One-shot gaps are wider than self-consistent ones by 10% in TiO2, 32% in CeO2, and within 5% of them in our other compounds that had both."], "members": [{"member": "monoclinic (P2₁/c), (-111)", "r²SCAN+rVV10": 2.85, "one-shot HSE06": 4.41}, {"member": "monoclinic (P2₁/c), (111)", "r²SCAN+rVV10": 3.67, "one-shot HSE06": 5.14}, {"member": "polar orthorhombic (Pca2₁), (111)", "note": "Its faces have over 11 μC/cm² of uncancelled charge.", "r²SCAN+rVV10": 2.42, "one-shot HSE06": 3.97}, {"member": "tetragonal (P4₂/nmc), (101)", "note": "A film that we count as having left this phase is 0.08 J/m² lower in r²SCAN+rVV10. The bare film that its change counts from is only metastable, 0.03 J/m² over one that has left the phase, in r²SCAN+rVV10.", "r²SCAN+rVV10": 3.19, "one-shot HSE06": 4.67}], "agreement": {"margin": 0.05, "one-shot HSE06 against r²SCAN+rVV10": {"on_each_member's_sign": {"agree": 4, "disagree": 0}, "on_each_pair's_order": {"agree": 6, "disagree": 0}, "mean_difference": 1.52, "mean_absolute_difference_as_percent_of_the_mean_size": 50.0, "mean_absolute_difference_in_changes_between_members_as_percent_of_their_mean_size": 8.3}}}, {"quantity": "the crystal's ionisation energy through the film's faces, as their mean, in eV", "methods_and_checks": ["Single points, in VASP unless another code is named, on r²SCAN+rVV10 structures that the learned potential PET-MAD searched, at 0 K with static nuclei. One-shot HSE06 is HSE06's energy and levels on r²SCAN+rVV10's orbitals, without self-consistency. The crystals' ionisation energies in HSE06, one-shot or self-consistent, against 9 from photoemission on oxides and GaN: 7% off on average (our mark is 10%), and 3 are too large in size; the changes between them are 71% off (mark 50%), and 24 of 27 go the right way. This missed our marks. A search with twice the effort, from another seed, found a lower form, by over 0.02 J/m², in 3 of 34 films with an ending or moved ions that keep their phase. The largest gain was 0.09 J/m², or 8% of their mean surface energy. The records give the forms so found, but a film with no such start may have missed as much. One-shot gaps are wider than self-consistent ones by 10% in TiO2, 32% in CeO2, and within 5% of them in our other compounds that had both."], "members": [{"member": "monoclinic (P2₁/c), (-111)", "r²SCAN+rVV10": 8.87, "one-shot HSE06": 9.6}, {"member": "monoclinic (P2₁/c), (111)", "r²SCAN+rVV10": 7.84, "one-shot HSE06": 8.57}, {"member": "polar orthorhombic (Pca2₁), (111)", "note": "Its faces have over 11 μC/cm² of uncancelled charge."}, {"member": "tetragonal (P4₂/nmc), (101)", "note": "A film that we count as having left this phase is 0.08 J/m² lower in r²SCAN+rVV10. The bare film that its change counts from is only metastable, 0.03 J/m² over one that has left the phase, in r²SCAN+rVV10.", "r²SCAN+rVV10": 7.93, "one-shot HSE06": 8.63}], "agreement": {"margin": 0.05, "one-shot HSE06 against r²SCAN+rVV10": {"on_each_member's_sign": {"agree": 3, "disagree": 0}, "on_each_pair's_order": {"agree": 3, "disagree": 0}, "mean_difference": 0.72, "mean_absolute_difference_as_percent_of_the_mean_size": 8.8, "mean_absolute_difference_in_changes_between_members_as_percent_of_their_mean_size": 2.9}}}, {"quantity": "the energy of the change from the bare film, against free O2 at 0 K, in eV for each (O added as a peroxide)", "methods_and_checks": ["Single points, in VASP unless another code is named, on r²SCAN+rVV10 structures that the learned potential PET-MAD searched, at 0 K with static nuclei. One-shot HSE06 is HSE06's energy and levels on r²SCAN+rVV10's orbitals, without self-consistency. It hasn't been checked against measurements. A search with twice the effort, from another seed, found a lower form, by over 0.02 J/m², in 3 of 34 films with an ending or moved ions that keep their phase. The largest gain was 0.09 J/m², or 8% of their mean surface energy. The records give the forms so found, but a film with no such start may have missed as much."], "members": [{"member": "monoclinic (P2₁/c), (-111)", "r²SCAN+rVV10": 0.565, "r²SCAN": 0.68, "PBEsol": 0.501, "LDA": 0.188, "one-shot HSE06": 0.819}, {"member": "monoclinic (P2₁/c), (111)", "r²SCAN+rVV10": 0.37, "r²SCAN": 0.483, "PBEsol": 0.311, "LDA": -0.031, "one-shot HSE06": 0.636}, {"member": "polar orthorhombic (Pca2₁), (111)", "note": "Its faces have over 11 μC/cm² of uncancelled charge.", "r²SCAN+rVV10": 0.439, "r²SCAN": 0.543, "PBEsol": 0.357, "LDA": 0.031, "one-shot HSE06": 0.685}, {"member": "tetragonal (P4₂/nmc), (101)", "note": "A film that we count as having left this phase is 0.08 J/m² lower in r²SCAN+rVV10. The bare film that its change counts from is only metastable, 0.03 J/m² over one that has left the phase, in r²SCAN+rVV10.", "r²SCAN+rVV10": 0.453, "r²SCAN": 0.542, "PBEsol": 0.385, "LDA": 0.09, "one-shot HSE06": 0.669}], "agreement": {"margin": 0.03, "all methods": {"on_each_member's_sign": {"agree": 3, "disagree": 1}, "on_each_pair's_order": {"agree": 5, "disagree": 0, "too_close_to_tell": 1}}, "r²SCAN against r²SCAN+rVV10": {"on_each_member's_sign": {"agree": 4, "disagree": 0}, "on_each_pair's_order": {"agree": 5, "disagree": 0, "too_close_to_tell": 1}, "mean_difference": 0.105, "mean_absolute_difference_as_percent_of_the_mean_size": 23.0, "mean_absolute_difference_in_changes_between_members_as_percent_of_their_mean_size": 14.5}, "PBEsol against r²SCAN+rVV10": {"on_each_member's_sign": {"agree": 4, "disagree": 0}, "on_each_pair's_order": {"agree": 5, "disagree": 0, "too_close_to_tell": 1}, "mean_difference": -0.0682, "mean_absolute_difference_as_percent_of_the_mean_size": 14.9, "mean_absolute_difference_in_changes_between_members_as_percent_of_their_mean_size": 12.2}, "LDA against r²SCAN+rVV10": {"on_each_member's_sign": {"agree": 3, "disagree": 1}, "on_each_pair's_order": {"agree": 5, "disagree": 0, "too_close_to_tell": 1}, "mean_difference": -0.387, "mean_absolute_difference_as_percent_of_the_mean_size": 84.8, "mean_absolute_difference_in_changes_between_members_as_percent_of_their_mean_size": 26.5}, "one-shot HSE06 against r²SCAN+rVV10": {"on_each_member's_sign": {"agree": 4, "disagree": 0}, "on_each_pair's_order": {"agree": 5, "disagree": 0, "too_close_to_tell": 1}, "mean_difference": 0.246, "mean_absolute_difference_as_percent_of_the_mean_size": 53.7, "mean_absolute_difference_in_changes_between_members_as_percent_of_their_mean_size": 26.4}}}, {"quantity": "the mean surface stress, in N/m", "methods_and_checks": ["Single points, in VASP unless another code is named, on r²SCAN+rVV10 structures that the learned potential PET-MAD searched, at 0 K with static nuclei. One-shot HSE06 is HSE06's energy and levels on r²SCAN+rVV10's orbitals, without self-consistency. It hasn't been checked against measurements. A search with twice the effort, from another seed, found a lower form, by over 0.02 J/m², in 3 of 34 films with an ending or moved ions that keep their phase. The largest gain was 0.09 J/m², or 8% of their mean surface energy. The records give the forms so found, but a film with no such start may have missed as much."], "members": [{"member": "monoclinic (P2₁/c), (-111)", "r²SCAN+rVV10": -1.89}, {"member": "monoclinic (P2₁/c), (111)", "r²SCAN+rVV10": -0.47}, {"member": "polar orthorhombic (Pca2₁), (111)", "note": "Its faces have over 11 μC/cm² of uncancelled charge."}, {"member": "tetragonal (P4₂/nmc), (101)", "note": "A film that we count as having left this phase is 0.08 J/m² lower in r²SCAN+rVV10. The bare film that its change counts from is only metastable, 0.03 J/m² over one that has left the phase, in r²SCAN+rVV10.", "r²SCAN+rVV10": -1.3}]}]}